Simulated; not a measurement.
{"material": "amorphous SiO₂/largely crystalline HfO₂ with an oxide layer of 50% Cs and 50% Hg", "family": "dipole layers between amorphous silica and largely crystalline hafnia", "design": {"dopant": "Hg", "codopant": "Cs", "share": 50}, "added_cations_1e14_per_cm2": {"Cs": 3.63, "Hg": 3.63}, "method": "Learned potentials made this structure. NEP89 quenched the two films, and PET-MAD relaxed them, and then, with every mass set to 25 u, melted the middle of the stack at 5000 K, held it at 3200 K for 4.5 ps, cooled it to 1400 K in 9 ps and then to 100 K, and relaxed it. r²SCAN at 500 eV (PAW, Γ point, dipole correction) then relaxed it for up to 12 steps, towards 0.12 eV/Å. Atoms tagged 0 stayed where the potentials put them, and those tagged 2 moved as one body. The undoped stacks' and crystalline oxides' values were calculated beforehand in the DFT code, with the same PAW files. A threshold shift is the vacuum step of a blank, which is the same stack with a layer of HfO₂, less this stack's.", "check_against_measurements": "This method missed its check: for six elements, differences between mean shifts were 0.32 V off, where 0.25 was allowed and predicting no change gives 0.44. That supports a large change's direction, and not its size. The other quantities are unchecked. No measured shift was compared for Cs. No measured shift was compared for Hg.", "limits": "There is no silicon channel, gate metal or fixed charge, and the layer was put at the interface by hand. The potentials have no explicit long-range electrostatics. PET-MAD's energies favour large dipoles more than r²SCAN's do, so it probably exaggerates differences between layers. The slab's free faces can set its gap. The melt's height is fixed by an assumed volume for each oxide, which the added thickness mostly repeats.", "note": "This is one small glass. Its step scatters from glass to glass by 0.6 to 1.2 V, depending on the layer, so only the mean of many is a prediction. A state's shares are as the DFT code divides it among the atoms, and another division would give other shares.", "zero_of_the_shifts": "The blank only adds HfO₂ to HfO₂, which should shift nothing, yet its vacuum step lies 0.26 ± 0.05 V from that of the stack with no layer, for an unknown cause. So the zero of these shifts is unsure by about that much, and those from the blank were mostly more negative than the measured ones.", "threshold_shift_of_all_cells_V": {"mean": -1.656, "standard_error": 0.107, "cells": 99, "mean_from_the_stack_with_no_layer": -1.392}, "r2SCAN": {"vacuum_step_hafnia_less_silica_eV": -0.823, "slab_gap_eV": 2.723, "highest_filled_state_shares": {"O": 0.94, "Si": 0.0, "Hf": 0.05, "Cs": 0.01, "Hg": 0.0}, "lowest_empty_state_shares": {"O": 0.53, "Si": 0.01, "Hf": 0.04, "Cs": 0.04, "Hg": 0.38}, "threshold_shift_V": -0.821, "largest_force_left_eV_per_angstrom": 0.09, "dopants": {"Cs": {"effective_coordination_number": 5.89, "oxygen_bond_angstrom": 3.14, "share_of_its_oxygens_on_Si": 0.45, "share_of_its_oxygens_on_Hf": 0.5}, "Hg": {"effective_coordination_number": 2.41, "oxygen_bond_angstrom": 2.057, "share_of_its_oxygens_on_Si": 0.11, "share_of_its_oxygens_on_Hf": 0.78}}, "Si_O_Si_bridges": 48, "oxygens_on_one_Si": 1, "O_O_bonds": 0}, "structure_from_the_learned_potentials": {"cell_angstrom": [10.5, 10.5, 30.0], "elements": "O Si Si O O Si Si O O Si O O Si O O O O O Si O O O O O O O O O Si O O Si O O O Si Si O O O Si O O O Si O O Si O O Si Si Si O Si O O O O Si O O Si Si Si O Si Si O O O O O O Hf O Hf Hf O O O O Hf Hf O Hf O O O O O O Hf Hf O O Hf Hf O O Hf O O Hf Hf O O O O Hf Hf O O Hf O O Hf O O O O O Hf O O Hf O Hf O Hf O O O O Hf O O O Hf O O O O Hf Cs O O O Hg O Hg Hg Cs O Hg O Cs Cs", "tags": "01110100000101101000111101010101000000001111011110100011100101011101100111221122212122111222121122112212222111121121112212121211122222121122112111111111111111", "positions_angstrom": [[0.079, 10.281, 7.782], [7.372, 3.026, 11.806], [6.907, 5.701, 10.78], [1.11, 3.71, 9.944], [1.404, 2.57, 7.578], [6.497, 3.253, 9.176], [5.028, 10.358, 7.147], [2.867, 2.865, 5.468], [10.083, 4.404, 7.802], [9.795, 4.608, 6.191], [2.537, 8.238, 8.551], [7.6, 2.642, 10.23], [1.362, 2.436, 5.957], [8.95, 8.639, 11.852], [4.587, 0.484, 11.171], [9.0, 10.304, 5.623], [7.811, 6.942, 10.305], [5.268, 10.115, 8.726], [1.043, 3.939, 8.378], [8.203, 4.44, 5.839], [8.599, 9.159, 9.22], [5.654, 6.381, 11.566], [1.867, 1.389, 10.585], [0.589, 8.794, 10.255], [4.459, 1.349, 6.843], [0.509, 10.151, 12.363], [0.972, 0.906, 5.567], [4.312, 8.37, 10.504], [0.024, 10.211, 6.145], [1.45, 4.658, 12.207], [4.045, 9.175, 6.614], [4.609, 2.141, 11.169], [6.815, 3.069, 7.622], [0.403, 8.743, 5.624], [2.076, 5.134, 7.984], [9.358, 0.05, 8.835], [3.682, 5.298, 8.205], [0.218, 3.483, 5.43], [10.279, 6.094, 5.741], [7.656, 1.917, 5.504], [4.236, 6.794, 10.903], [0.644, 7.326, 12.515], [7.575, 4.674, 11.848], [3.34, 2.987, 11.713], [0.621, 7.326, 6.364], [3.925, 5.674, 9.774], [5.842, 2.584, 12.175], [5.158, 9.742, 10.285], [6.618, 9.342, 10.926], [2.228, 7.192, 6.153], [0.077, 8.696, 11.798], [4.264, 2.882, 6.314], [7.805, 0.562, 6.368], [8.265, 0.832, 7.914], [0.518, 0.953, 11.321], [5.09, 2.585, 9.671], [6.487, 4.862, 9.469], [6.435, 10.212, 6.364], [4.238, 3.925, 7.572], [1.604, 6.178, 11.749], [4.31, 6.599, 7.452], [1.29, 6.412, 10.173], [3.308, 7.849, 7.162], [1.702, 3.067, 11.338], [1.153, 7.705, 9.203], [9.794, 0.762, 10.226], [7.058, 3.302, 6.052], [7.976, 8.532, 10.548], [3.118, 6.711, 12.064], [5.545, 3.432, 5.435], [0.199, 7.421, 7.948], [8.398, 2.465, 12.885], [9.458, 7.184, 20.921], [4.098, 10.455, 20.821], [4.206, 3.736, 23.044], [0.324, 3.738, 24.519], [9.346, 3.634, 18.313], [5.33, 8.896, 20.337], [5.622, 5.491, 22.561], [3.092, 5.486, 22.756], [2.766, 0.234, 24.567], [1.544, 0.418, 20.377], [6.87, 1.985, 24.145], [3.403, 5.578, 20.163], [8.343, 5.486, 22.756], [6.871, 8.984, 24.145], [9.229, 3.34, 16.455], [6.933, 10.213, 20.892], [6.939, 6.6, 15.742], [8.015, 7.234, 24.568], [5.575, 3.739, 24.516], [5.619, 1.988, 22.559], [6.512, 0.902, 17.528], [1.621, 8.983, 24.146], [4.095, 8.775, 18.741], [9.278, 4.092, 20.855], [1.621, 5.484, 24.147], [4.207, 7.236, 23.046], [1.758, 6.862, 19.967], [1.687, 4.363, 20.672], [1.62, 1.985, 24.144], [0.325, 0.238, 24.518], [8.007, 5.154, 18.726], [9.458, 3.736, 23.044], [9.457, 7.237, 23.045], [0.324, 7.24, 24.521], [0.37, 1.989, 22.561], [9.353, 0.285, 20.895], [1.562, 0.02, 17.785], [8.42, 8.913, 20.278], [7.272, 5.419, 20.531], [3.093, 8.985, 22.756], [4.652, 0.46, 17.093], [5.061, 3.385, 19.168], [8.016, 0.234, 24.567], [6.944, 7.499, 20.42], [0.147, 5.587, 20.316], [3.961, 3.629, 20.964], [2.765, 7.232, 24.569], [3.092, 1.987, 22.755], [4.202, 7.311, 21.004], [8.342, 8.986, 22.756], [2.108, 2.44, 20.578], [2.767, 3.735, 24.57], [0.503, 2.478, 19.135], [9.456, 0.236, 23.043], [8.464, 1.601, 18.774], [7.49, 1.594, 20.617], [5.851, 1.43, 19.382], [4.206, 0.236, 23.044], [5.574, 0.24, 24.517], [0.372, 5.49, 22.562], [8.343, 1.987, 22.755], [5.574, 7.239, 24.52], [3.382, 0.123, 18.62], [0.371, 8.989, 22.56], [6.865, 9.435, 18.568], [7.473, 0.151, 15.915], [6.871, 5.484, 24.146], [5.621, 8.989, 22.562], [6.715, 3.451, 20.556], [5.47, 5.382, 19.665], [8.017, 3.734, 24.569], [10.497, 0.501, 19.036], [1.232, 7.591, 17.088], [9.661, 9.168, 18.76], [6.067, 2.983, 17.313], [0.493, 2.327, 12.254], [7.99, 1.359, 14.472], [3.527, 4.689, 18.419], [1.81, 8.811, 20.628], [6.626, 4.782, 16.556], [9.547, 4.98, 14.11], [3.305, 2.141, 19.023], [6.937, 7.94, 17.236], [0.151, 5.153, 18.406], [5.563, 8.755, 13.972], [2.179, 2.969, 16.316]]}, "structure_after_r2SCAN": {"cell_angstrom": [10.5, 10.5, 30.0], "elements": "O Si Si O O Si Si O O Si O O Si O O O O O Si O O O O O O O O O Si O O Si O O O Si Si O O O Si O O O Si O O Si O O Si Si Si O Si O O O O Si O O Si Si Si O Si Si O O O O O O Hf O Hf Hf O O O O Hf Hf O Hf O O O O O O Hf Hf O O Hf Hf O O Hf O O Hf Hf O O O O Hf Hf O O Hf O O Hf O O O O O Hf O O Hf O Hf O Hf O O O O Hf O O O Hf O O O O Hf Cs O O O Hg O Hg Hg Cs O Hg O Cs Cs", "tags": "01110100000101101000111101010101000000001111011110100011100101011101100111221122212122111222121122112212222111121121112212121211122222121122112111111111111111", "positions_angstrom": [[0.079, 10.281, 7.782], [7.404, 2.936, 11.784], [6.974, 5.651, 10.824], [1.099, 3.703, 9.937], [1.404, 2.57, 7.578], [6.513, 3.245, 9.178], [5.028, 10.358, 7.147], [2.867, 2.865, 5.468], [10.083, 4.404, 7.802], [9.795, 4.608, 6.191], [2.537, 8.238, 8.551], [7.609, 2.589, 10.194], [1.362, 2.436, 5.957], [8.988, 8.681, 11.856], [4.587, 0.457, 11.15], [9.0, 10.304, 5.623], [7.864, 6.917, 10.376], [5.268, 10.115, 8.726], [1.043, 3.939, 8.378], [8.203, 4.44, 5.839], [8.614, 9.15, 9.226], [5.682, 6.302, 11.572], [1.877, 1.386, 10.554], [0.607, 8.787, 10.255], [4.459, 1.349, 6.843], [0.573, 10.149, 12.357], [0.972, 0.906, 5.567], [4.363, 8.32, 10.486], [0.024, 10.211, 6.145], [1.487, 4.644, 12.183], [4.045, 9.175, 6.614], [4.632, 2.115, 11.135], [6.815, 3.069, 7.622], [0.403, 8.743, 5.624], [2.076, 5.134, 7.984], [9.358, 0.05, 8.835], [3.682, 5.298, 8.205], [0.218, 3.483, 5.43], [10.279, 6.094, 5.741], [7.656, 1.917, 5.504], [4.282, 6.747, 10.9], [0.681, 7.324, 12.508], [7.644, 4.586, 11.853], [3.364, 2.981, 11.652], [0.621, 7.326, 6.364], [3.942, 5.64, 9.77], [5.851, 2.557, 12.144], [5.181, 9.714, 10.281], [6.639, 9.327, 10.914], [2.228, 7.192, 6.153], [0.109, 8.696, 11.804], [4.264, 2.882, 6.314], [7.805, 0.562, 6.368], [8.265, 0.832, 7.914], [0.543, 0.945, 11.311], [5.102, 2.57, 9.64], [6.54, 4.849, 9.487], [6.435, 10.212, 6.364], [4.238, 3.925, 7.572], [1.62, 6.171, 11.74], [4.31, 6.599, 7.452], [1.307, 6.404, 10.165], [3.308, 7.849, 7.162], [1.727, 3.061, 11.314], [1.158, 7.698, 9.203], [9.813, 0.755, 10.223], [7.058, 3.302, 6.052], [8.004, 8.521, 10.57], [3.145, 6.686, 12.047], [5.545, 3.432, 5.435], [0.199, 7.421, 7.948], [8.402, 2.249, 12.8], [9.297, 5.935, 20.378], [3.955, 9.228, 20.264], [4.071, 2.506, 22.502], [0.189, 2.509, 23.977], [9.203, 2.405, 17.823], [5.198, 7.66, 19.792], [5.486, 4.261, 22.02], [2.957, 4.256, 22.214], [2.631, -0.995, 24.025], [1.4, -0.803, 19.869], [6.734, 0.755, 23.603], [3.29, 4.348, 19.665], [8.208, 4.256, 22.215], [6.735, 7.755, 23.603], [9.163, 2.123, 15.945], [6.79, 8.973, 20.331], [6.846, 5.384, 15.221], [7.88, 6.005, 24.026], [5.44, 2.509, 23.975], [5.484, 0.759, 22.017], [6.459, -0.303, 17.036], [1.486, 7.754, 23.604], [4.004, 7.567, 18.161], [9.147, 2.883, 20.295], [1.485, 4.255, 23.605], [4.072, 6.006, 22.504], [1.638, 5.646, 19.454], [1.546, 3.123, 20.153], [1.485, 0.755, 23.603], [0.19, -0.991, 23.976], [7.868, 3.928, 18.18], [9.322, 2.506, 22.503], [9.322, 6.008, 22.503], [0.189, 6.011, 23.979], [0.235, 0.76, 22.019], [9.212, -0.939, 20.348], [1.487, -1.2, 17.27], [8.306, 7.684, 19.731], [7.152, 4.209, 19.99], [2.958, 7.755, 22.215], [4.58, -0.736, 16.532], [4.933, 2.174, 18.638], [7.881, -0.995, 24.025], [6.804, 6.288, 19.836], [0.039, 4.37, 19.775], [3.827, 2.395, 20.432], [2.63, 6.003, 24.027], [2.957, 0.758, 22.214], [4.06, 6.102, 20.465], [8.207, 7.757, 22.215], [1.98, 1.21, 20.049], [2.631, 2.505, 24.028], [0.356, 1.24, 18.617], [9.321, -0.993, 22.502], [8.304, 0.389, 18.245], [7.334, 0.366, 20.106], [5.691, 0.222, 18.86], [4.07, -0.993, 22.502], [5.439, -0.99, 23.975], [0.236, 4.261, 22.02], [8.207, 0.757, 22.213], [5.439, 6.009, 23.978], [3.317, -1.059, 18.07], [0.236, 7.759, 22.019], [6.794, 8.256, 17.978], [7.363, -0.689, 15.301], [6.736, 4.255, 23.604], [5.486, 7.759, 22.02], [6.591, 2.231, 20.027], [5.336, 4.161, 19.154], [7.881, 2.505, 24.027], [10.396, -0.741, 18.503], [1.577, 6.295, 16.626], [9.558, 7.933, 18.23], [5.961, 1.799, 16.82], [0.537, 2.315, 12.247], [8.006, 0.843, 14.2], [3.378, 3.506, 17.904], [1.702, 7.607, 20.084], [6.444, 3.592, 16.024], [9.646, 4.476, 14.221], [3.167, 0.943, 18.478], [6.81, 6.743, 16.665], [0.027, 3.917, 17.866], [5.065, 8.559, 13.874], [1.915, 1.883, 15.888]]}, "run_times": ["melt and quench of 2 cells with the learned potential PET-MAD, 64 runs (158 atoms): 2,548 to 8,130 s each on 4 vCPUs (AMD EPYC, Intel Xeon).", "r²SCAN relaxation, 119 runs (158 atoms): 164 to 1,508 s each on 16 vCPUs (AMD EPYC, Intel Xeon).", "HSE06 single point, 3 runs (158 atoms): 474 to 675 s each on 16 vCPUs (AMD EPYC)."]}